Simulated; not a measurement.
{"film": "amorphous In–Ga–Zn oxide (In:Ga:Zn = 2:3:1)", "defect": "an oxygen vacancy", "method": "Plane-wave PAW DFT in VASP 6.6.1, with the potentials In_d, Ga_d_GW, Zn, O and H, at 450 eV, in a periodic amorphous cell of about 72 metal atoms, made self-consistent at the one k-point (¼, ¼, ¼). Each run begins with a rough one in PBEsol, which in a charged cell gives a BRMIX warning, as it starts from neutral atoms. Every run is a single point at a structure that r²SCAN relaxed in our DFT code, in a cell that a learned potential had quenched. A defect's structure is a minimum from a search about one site. It needn't be the lowest there, nor its charge the stable one. The cell has one defect for about 100 O, and a uniform background cancels any charge. Its O are matched to the perfect film's by the least movement, which also names any vacant site, and a distance from the defect is from the nearest of that site and its H. r²SCAN and LAK are meta-GGAs, and HSE06 is a screened hybrid. A shift is a core electron's binding energy, as XPS sees it, less its element's mean in the perfect cell. An initial-state shift has no hole, and is that of the depth of r²SCAN's 1s level, for the metals too. A shift with the hole comes from the cost in total energy of taking an electron from one atom's O 1s, In 3d, Ga 2p or Zn 2p shell and out of the cell, while the valence electrons relax, without spin, and the atoms and the other core electrons are held. That cost less the 1s level's depth is set against its mean over eight O, or two atoms of that metal, drawn at random from the perfect cell, and the difference is added to the initial-state shift. A defect's cell is aligned with the perfect one on the levels of the half of the atoms that lie furthest from the defect. The atoms described are any hydroxyl's O, the nearest metal to any H on metal and, where electrons are trapped, the nearby metal or pair of metals whose spheres gain most s electrons in r²SCAN. Beside an H, those must also match the metals that hold the electrons in our DFT code. If that leaves no O or no metal, the most changed one is added, which is that within 4 Å whose 1s level the defect moves most, up or down. In, Ga and Zn count as bonded to O within 2.65, 2.35 and 2.5 Å, and to H within 2.45, 2.2 and 2.25, and H to O within 1.3.", "film's_making": "The film is modelled by 8 cubic, periodic and stoichiometric cells of 174 atoms, with no surface and no hydrogen of their own. A learned potential cooled each from a melt, at 10 K/ps from 1,900 to 700 K, at no pressure. r²SCAN relaxed the cells to zero pressure, though a cube keeps a shear stress of about 1 GPa, and aged them: it put a vacancy (neutral, and +2) or a proton at each O, or a hydride beside each metal atom, relaxed, undid that and relaxed again, and kept any form that was over 0.04 eV lower with no O–O or metal–metal bond. A wider search can still find lower ones. A sputtered or ALD film isn't made so, and its structure may differ.", "known_errors": "An initial-state shift can have the wrong sign beside a defect: in our first 450 or so defects, r²SCAN's hole added 0.4 to 1.0 eV at a hydroxyl, and took 0.3 to 1.0 eV from a metal with trapped electrons, 0.2 ± 0.1 from a hydride's metal and 0.1 ± 0.2 from an O beside a vacancy. Beside a charged defect that was alone, with no free carriers, the shifts would be roughly 0.2 eV higher for each positive charge and lower for each negative one, which can be 100% of them, and that isn't added. The few drawn atoms leave the zero of the shifts with a hole unsure by about 0.04 eV, or 8% of a shift of 0.5 eV. In five defects' cells, a cutoff of 600 eV or four k-points moved r²SCAN's shifts by at most 0.01 eV, or 2% of their mean size. Between gases, such shifts were within about 5% of those of PySCF with all electrons, though each metal had only two or three gases. No larger cell was tried, and no second code has repeated a film.", "lab_check": "Against hydroxyls' measured O 1s shifts in eight crystalline hydroxides and oxyhydroxides, r²SCAN's were 14% (0.16 eV) off on average, mostly too small, which passes our bar of 25%. LAK's and HSE06's were 12% off. In amorphous InGaZnO₄, ZnGa₂O₄ and ZnAl₂O₄, seven separations of O 1s from a metal's line, less the same in that metal's own oxide, were 92% (0.23 eV) off in r²SCAN, which misses that bar, though the sources themselves scatter by 0.1 to 0.3 eV. The shifts of metal–metal bonds in GaSe and InSe had the right sign and were 33% too small, but are too few for a test. No shift at a vacancy or a hydride was checked.", "series": "XPS shifts: oxygen vacancies in amorphous In–Ga–Zn oxide (In:Ga:Zn = 2:3:1)", "cell": {"name": "cell 5, site 133", "atoms_with_no_defect": "In24 Ga36 Zn12 O102", "side_Å": 12.95, "film's_density_g/cm³": 5.81}, "charge": "0", "metals_about_the_vacant_site_in_the_perfect_film": "In2GaZn", "atoms_within_4_Å_of_the_defect_or_described_below,_by_their_numbers_in_this_cell,_xyz_in_Å": "the vacant site: 0.00 0.00 0.00; In 16: 0.62 -1.50 0.95; Ga 47: 1.90 -0.36 -1.00; Zn 68: -0.03 1.71 1.64; O 91: -1.80 -1.46 1.00; O 143: 1.15 0.32 2.29; O 105: -1.90 1.95 0.53; O 138: -2.04 -0.45 -1.84; In 10: -2.84 0.11 0.02; O 149: 0.47 3.00 0.34; O 127: 2.00 0.95 -2.29; O 81: 0.18 -3.35 -0.13; O 74: -0.72 2.44 -2.25; O 95: 3.36 -0.50 0.22; Ga 46: -1.11 3.26 -0.60; Ga 26: 3.01 0.67 1.76; O 137: 2.32 -1.84 -2.12; O 82: 3.09 2.17 0.76; Ga 39: 1.10 2.46 -2.76; O 124: 2.14 -2.85 1.76; In 15: -2.15 1.19 -3.15", "about_this_form": ["In r²SCAN this form's highest filled level lies 0.3 to 0.7 eV under the conduction edge. "], "atoms": [{"line": "O 1s of atom 91", "is": "the most changed O within 4 Å", "neighbours_(and_how_many_O_each_metal_has)": "Ga at 1.89 Å (5 O), In at 2.12 Å (5 O), In at 2.34 Å (6 O), In at 2.42 Å (4 O)", "from_the_defect_Å": 2.52, "in_the_perfect_film": "Ga at 1.83 Å (5 O), In at 2.04 Å (5 O), In at 2.18 Å (6 O)", "moved_from_there_Å": 0.33, "initial-state_shift_in_r²SCAN_eV": 0.47, "of_which_the_change_from_the_perfect_film_eV": 0.58, "shift_with_the_hole_eV": {"r²SCAN": 0.13, "LAK": 0.14, "HSE06": 0.16}}, {"line": "In 3d of atom 16", "is": "a metal with a share of the trapped electrons", "neighbours": "O at 2.19, 2.19, 2.32 and 2.42 Å; nearest metal Ga at 2.59 Å", "from_the_defect_Å": 1.88, "in_the_perfect_film": "O at 2.14, 2.16, 2.19, 2.24, 2.29 and 2.56 Å; nearest metal Ga at 2.91 Å", "moved_from_there_Å": 0.42, "s_electrons_gained_in_r²SCAN": 0.16, "initial-state_shift_in_r²SCAN_eV": 0.33, "of_which_the_change_from_the_perfect_film_eV": 0.19, "shift_with_the_hole_eV": {"r²SCAN": -0.19, "LAK": -0.19, "HSE06": -0.23}}, {"line": "Ga 2p of atom 47", "is": "a metal with a share of the trapped electrons", "neighbours": "O at 1.83, 1.90 and 1.90 Å; nearest metal In at 2.59 Å", "from_the_defect_Å": 2.18, "in_the_perfect_film": "O at 1.81, 1.88, 1.89 and 1.89 Å; nearest metal In at 2.91 Å", "moved_from_there_Å": 0.39, "s_electrons_gained_in_r²SCAN": 0.09, "initial-state_shift_in_r²SCAN_eV": -0.42, "of_which_the_change_from_the_perfect_film_eV": 0.09, "shift_with_the_hole_eV": {"r²SCAN": -1.01, "LAK": -1.12, "HSE06": -1.08}}], "other_atoms_within_4_Å": {"columns": "the atom (and its neighbours), its distance from the defect in Å, its initial-state shift in r²SCAN, and the change in that from the perfect film, in eV", "rows": ["Zn 68 (4 O, was 5 O) 2.37 0.13 0.58", "O 143 (InGa2Zn) 2.58 0.35 0.34", "O 105 (In2GaZn) 2.77 0.53 0.34", "O 138 (In2Ga) 2.78 0.08 0.22", "In 10 (5 O) 2.84 0.64 0.40", "O 149 (InGaZn) 3.06 -0.84 0.16", "O 127 (Ga2Zn, was Ga2) 3.18 -0.51 0.12", "O 81 (In4, was In3) 3.36 -0.26 0.19", "O 74 (InGa2) 3.39 0.26 -0.01", "O 95 (Ga2Zn2, was InGa2Zn) 3.40 -0.60 0.02", "Ga 46 (4 O) 3.50 0.13 0.11", "Ga 26 (5 O) 3.55 -0.45 0.17", "O 137 (InGaZn) 3.64 -0.40 0.02", "O 82 (InGa2) 3.85 -0.43 -0.10", "Ga 39 (4 O) 3.85 -0.06 0.14", "O 124 (In2Zn2) 3.97 -0.38 0.03", "In 15 (5 O) 4.00 -0.20 -0.01"]}, "initial-state_shifts_in_r²SCAN_of_the_cell's_101_O": {"mean_change_from_the_perfect_film_of_the_12_within_4_Å_eV": 0.16, "greatest_eV": {"here": 1.09, "at_the_same_sites_in_the_perfect_film": 1.01}, "number_over_+0.8_eV": {"here": 1, "at_the_same_sites_in_the_perfect_film": 2}}, "mean_seconds_for_one_hole_on_16_vCPUs,_with_the_last_two_starting_from_r²SCAN's_orbitals": {"the start in PBEsol": 253, "r²SCAN": 406, "LAK": 485, "HSE06": 2952}, "run_times": ["r²SCAN ground state, with core levels and field gradients, in VASP, 2 runs (173 to 174 atoms): 651 to 768 s each on 16 vCPUs (Intel Xeon).", "single points with a core hole in r²SCAN, then LAK, then HSE06, in VASP, 3 runs (173 atoms): 3,162 to 5,012 s each on 16 vCPUs (AMD EPYC, Intel Xeon).", "LAK ground state, with core levels and field gradients, in VASP (173 atoms): 622 s on 16 vCPUs (Intel Xeon).", "HSE06 ground state, with core levels and field gradients, in VASP (173 atoms): 3,869 s on 16 vCPUs (Intel Xeon)."]}